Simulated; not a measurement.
{"formula": "Fe2TiGa", "space_group": "Fm-3m", "property": "plasma frequency and Fermi velocity", "method": {"name": "r²SCAN", "program": "The DFT code and BoltzTraP2 26.3.1", "known_error": "In our tests on 28 metals, its plasma frequencies missed the measured ones by 13% in the median and were mostly too high, most of all in the magnets Fe and FeSn, at 1.7 and 2.6 times the measured."}, "notes": ["BoltzTraP2 interpolated the bands from 145 irreducible k-points. The sums over the Fermi surface are at 300 K, without spin–orbit coupling. The plasma frequency is Drude's, unscreened. All electrons are taken to have one mean free path λ, which isn't calculated. Correlations that make electrons heavier are left out.", "These are the figures of the magnetic order that is given, and can change much with that order.", "The remaining notes are on the crystal's structure and ground state.", "r²SCAN puts the magnetic metals Cr, Fe and Co too low in energy beside many of their compounds, so one that has been made can seem unstable, most of all where that element is among its competing phases.", "r²SCAN can give a metal moments that are too large, or that the real one lacks, and can choose the wrong order."], "caution": "The crystal's structure or ground state is in some doubt; see the notes after the results.", "structure": {"cell": {"a": 5.962}, "sites": [["Fe", "8c", 0.25, 0.25, 0.25], ["Ti", "4a", 0, 0, 0], ["Ga", "4b", 0.5, 0.5, 0.5]], "relaxed_in": "r²SCAN", "starting_structure": "a measured one from the Crystallography Open Database"}, "values": {"plasma_frequency_eV": 4.21, "rms_fermi_velocity_1e5_m_per_s": 2.41, "resistivity_times_mean_free_path_1e-16_ohm_m2": 9.06, "spin_polarisation_of_current_percent": 53}, "ground_state": {"method": "r²SCAN", "program": "dft", "energy_above_hull_meV_per_atom": 103, "magnetic_order": "ferrimagnetic"}, "notes_on_the_results": {"notes": ["The mean plasma frequency is 3.69 eV for the majority spin and 2.03 eV for the minority spin, which add in squares. In these sums the two spins have 0.23 and 1.32 states per eV and atom, with root-mean-square velocities of 5.51 and 1.26 × 10⁵ m/s. With one relaxation time, the current's spin polarisation is 53%, in favour of the majority spin.", "The remaining notes are on the crystal's structure and ground state.", "Its volume ends 6% larger than in the measured structure from which it began, which is beyond the usual error."]}, "run_times": {"this_property": ["r²SCAN single point with band energies, 3 runs (4 atoms, 16×16×16 k-mesh, spin-polarised): from 28 s (bands at 320 k-points) to 52 s (bands at 145 k-points) on 4 vCPUs (AMD EPYC), summing to 2.1 min.", "BoltzTraP2, band interpolation and Boltzmann transport, 2 runs (4 atoms, 8 bands): 8 s (145 irreducible k-points) and 10 s (56 irreducible k-points) on 4 vCPUs (AMD EPYC).", "Together these used 9.5 vCPU-minutes."]}}